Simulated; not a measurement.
{"formula": "Sr2ZnPdO5", "space_group": "Cmc2_1", "property": "point defect", "of": {"defect": "Sr on Zn's site"}, "method": {"name": "r²SCAN supercell at one k-point, searched from several starting structures in PBEsol, corrected for its size, and set against HSE06's band edges", "program": "VASP 6.6.1, with our DFT code for the band edges and the permittivity, our DFT code for the search for higher spins, and pydefect 0.10.1 for the correction"}, "notes": ["Charges from +4 to −2 were calculated, in a supercell of 90 atoms whose images lie 10.3 Å apart. There, at one mean-value k-point, away from Γ, VASP relaxed 23 defect structures with PBEsol, and then, with r²SCAN, the best at each charge that the defect held. A relaxation stops, often at its first step in the second functional, once it is predicted to gain under 4 meV more in the first or 8 meV in the second, and that gain is counted. One that runs out of steps may have up to 50 meV left. The size correction (after Kumagai and Oba) uses a static permittivity of 12.5 to 17.6 by axis.", "The remaining notes are on the crystal's structure and ground state.", "The gap of an oxide of Zn, Cd, In or tetravalent Sn in r²SCAN is often half the real one."], "caution": "Some of these results are doubtful; see the notes after them.", "structure": {"cell": {"a": 3.28, "b": 14.184, "c": 10.296}, "sites": [["Sr", "4a", 0, 0.0998, 0], ["Sr", "4a", 0, 0.1297, 0.3717], ["Zn", "4a", 0, 0.4496, 0.2193], ["Pd", "4a", 0, 0.2174, 0.6521], ["O", "4a", 0, 0.0723, 0.6232], ["O", "4a", 0, 0.2745, 0.0289], ["O", "4a", 0, 0.2989, 0.2735], ["O", "4a", 0, 0.358, 0.678], ["O", "4a", 0, 0.4989, 0.3881]], "relaxed_in": "r²SCAN", "starting_structure": "a calculated one from the Alexandria database"}, "values": {"host_band_gap_eV": 1.92, "stable_charges": null, "transition_levels": null, "formation_energy_with_fermi_level_at_valence_band_top_eV": {"0": 1.93}, "formation_energy_with_fermi_level_in_mid_gap_eV": 1.93, "growth_for_these_energies": {"chemical_potentials_from_elements_at_0_K_eV": {"Sr": -6.02, "Zn": -2.88}, "in_equilibrium_with": ["the phases into which the crystal would decompose, in its place", "solid ZnO from the Materials Project", "solid Sr₂Pd₃O₈ from Alexandria", "solid Sr₃ZnPdO₆ (structure by analogy)", "solid SrPd₃O₄ from the Materials Project"]}}, "ground_state": {"method": "r²SCAN", "program": "our DFT code", "energy_above_hull_meV_per_atom": 63, "magnetic_order": "none"}, "notes_on_the_results": {"notes": ["Aligned by the mean electrostatic potential, HSE06's valence-band top lies 0.91 eV below r²SCAN's, and its conduction-band bottom 0.35 eV above r²SCAN's, whose gap is 0.65 eV with the supercell's settings. Unless it is said below, a deep level stays put while those edges move, so its depth changes by that edge's shift.", "At a charge of 0, it has 5 O at 2.27 to 2.58 Å, where Zn had 4 O at 1.87 to 2.21 Å, and lies 0.5 Å off the site. At a charge of +2, it has 5 O at 2.24 to 2.56 Å, where Zn had 4 O at 1.87 to 2.21 Å (of which 1 O is now 2.91 Å away), and lies 0.8 Å off the site, and one O atom has moved 1.8 Å off its site, and two O have formed a bond of 1.41 Å. At a charge of −2, with two unpaired electrons and 52% of the atoms' spin on two Pd, it has 5 O at 2.26 to 2.55 Å, where Zn had 4 O at 1.87 to 2.21 Å, and lies 0.5 Å off the site. At a charge of +1 the defect has the localised hole. 60% of its orbital is on one O, with 6% on one Sr nearby. The O's 5 bonds to Sr, of 2.33 to 2.46 Å, lengthen by between 0.01 and 0.07 Å.", "By these energies the crystal can't form from O₂ at 1000 K and 1 bar (−1.10 eV for O), so, of the growths that its competing phases allow, the one that needs the least of that gas is taken, whether or not it is the best. These energies put the crystal 63 meV per atom above its competing phases of other formulas, so it is taken as level with them, which narrows the chemical potentials' range or fixes them.", "Where a closed shell's last filled and first empty orbitals lay close in energy and were at least partly localised, our DFT code relaxed it in r²SCAN both without spin and as a triplet. For the charge of −2, where they lay 0.09 eV apart, the triplet was then relaxed in VASP too, and there it lies 1.05 eV lower than the closed shell once the spread carriers have moved with the band edges (0.35 eV lower before), and so takes its place. No state with opposed spins and no net moment was sought.", "The following capture's numbers are only for information, and aren't settled, since the energy of one of its two charges isn't. At a charge of −2 the defect can capture a hole from the valence-band top, which frees 1.27 eV. The atoms then move, and give 0.47 eV to phonons, so the emission peaks at 0.80 eV. Of that relaxation, 0.12 eV is the correction for the cell's size, mostly for the ions' polarisation beyond it. The motion and its forces are only those within the cell. By the forces that set off that motion, the phonons' mean energy is 38 meV, and so the Huang–Rhys factor is 12. That makes the band 0.32 eV wide at half its height in the cold, and 0.40 eV at 300 K. The two states' parabolas cross 0.33 eV up, which is the classical barrier to capture without light. Any error in HSE06's gap passes into these energies. This capture is at the level (−1/−2), 1.27 eV above the valence-band top and 0.65 eV below the conduction-band bottom. That isn't among the levels above, since the state at a charge of −1 seems to miss being stable by 0.37 eV (which isn't settled) where it comes nearest. In that state, with one unpaired electron and 46% of the atoms' spin on four Pd, it has 5 O at 2.27 to 2.57 Å, where Zn had 4 O at 1.87 to 2.21 Å, and lies 0.5 Å off the site.", "This method gives each carrier all of its band edge's move from r²SCAN to HSE06, or none of it, though a carrier may really take a part. Carriers that several atoms near the defect share are given none, which may leave the calculated state too low at a charge of +2. Carriers in a wide orbital are given all of it, which raises the calculated state by 0.9 eV at a charge of +1 and 0.4 eV at −1, and may be too much. So the energy at a charge of +2, +1 or −1 turns on that, and isn't settled. That leaves the list of stable charges and the levels (+2/+1) and (+1/0) unsettled.", "At a charge of +1 no opposite charge draws the hole, and the perfect crystal may trap one about as deeply, as it did in about half of our other such cases. So that charge's energy and levels aren't settled. The charge −1 misses being stable by 0.37 eV. But its electron is taken to move with the conduction-band bottom from r²SCAN to HSE06, which adds 0.35 eV, while those at −2 aren't, in much the same structure. So it may be stable, and its energy and levels aren't settled. Whether a charge more positive than 0 is stable isn't known, since that turns on an energy that this method can't give. Whether a charge more negative than 0 is stable isn't known, since that turns on an energy that this method can't give.", "These numbers aren't settled, and are only for information. The charges that came out stable are +2, +1, 0 and −2. With the Fermi level at the valence-band top, the formation energy came out at 1.40 eV at a charge of +2, 1.61 eV at +1, 3.93 eV at −1 and 5.20 eV at −2. A localised carrier's energy is from an orbital of the distorted cell without it, and moves with its band edge from r²SCAN to HSE06. Counted from the valence-band top, the runs put the level (+2/+1) at 0.22 eV, the level (+1/0) at 0.31 eV and the level (0/−2) at 1.64 eV.", "No growth is in equilibrium with so unstable a crystal. Its own atoms' chemical potentials are on average 0.06 eV higher than those that are used, and one element's may be many times that, which would shift the formation energies, but not the levels. The supercell's shape and volume were held, and the strain around this Sr reaches its images, so the formation energies may be too high or too low.", "Each charge's spin was chosen at a k-point that splits degenerate levels, and in PBEsol unless another came close there or a triplet was run as above, so a higher one may be the true one. An electron that might trap itself beside it wasn't sought. This Sr has its usual valence at a charge of 0, so at −2 the last electrons may be trapped on the host's atoms beside it. This Sr has no valence electron left to give once the defect's charge is 0, so at +2 the further holes are on the host's atoms. Only the nearest neighbours are listed, so longer bonds may be left out."], "on_the_method": {"known_error": "This sort of defect wasn't checked systematically, but donors' levels deeper than 0.1 eV were 0.4 eV from measured ones on average, and anion vacancies' 0.6 eV; formation energies were 0.5 eV off for Schottky and Frenkel pairs, nearly all in halides, and a like calculation of neutral oxygen vacancies was 0.8 eV off."}}, "run_times": {"this_property": ["Our DFT code, r²SCAN single point (18 atoms, 81 k-points): 49 s on 4 vCPUs (Intel Xeon).", "Our DFT code, HSE06 single point with band energies (18 atoms, 80 k-points, bands at 4 k-points): 2.2 min on 16 vCPUs (AMD EPYC).", "Our DFT code, r²SCAN single point with band energies (18 atoms, 80 k-points, bands at 4 k-points): 23 s on 4 vCPUs (Intel Xeon).", "Our DFT code, r²SCAN DFPT Γ-point phonons, permittivity and Born charges with their ground state (18 atoms, 120 k-points, further k-points of its own for the field's response): 76 s on 16 vCPUs (AMD EPYC).", "pydefect, finite-size charge corrections, 35 runs: 2 to 7 s each on 4 vCPUs, summing to 97 s.", "Our DFT code, r²SCAN relaxation of a supercell's atoms, to compare its spins, 2 runs (90 atoms, 1 k-point): 2.5 min (2 steps) and 16 min (spin-polarised, 9 steps) on 4 vCPUs (Intel Xeon).", "Its runs, timed or not, include those on the perfect crystal, and any on an element, but not those behind its hull of competing phases."]}}